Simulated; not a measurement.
{"formula": "Ba3BiPu2O9", "space_group": "P-3m1", "property": "effective masses", "method": {"name": "r²SCAN without spin–orbit coupling or phonons, as the bare bands' conductivity masses, averaged over each edge's carriers at 300 K", "program": "The DFT code and BoltzTraP2 26.3.1"}, "notes": ["A carrier's mass is the harmonic mean over directions.", "The distance to the next band is the least at one k-point, among the states within 0.1 eV of the edge.", "A density-of-states mass is that of one band with both spins which would hold as many carriers.", "The moments are held in their order, which a real crystal may have lost at 300 K. Another order, even of nearly the same energy, can halve or double a heavy mass.", "Values are capped at 50 mₑ. A heavier mass is only rough, and the interpolation's noise can make it far too light.", "In reality an actinide's 5f bands are much changed by spin–orbit coupling and by correlation, which are left out, so the figures for any edge that is made of them are only a rough guide.", "The remaining notes are on the crystal's structure and ground state.", "A partly filled 5f shell has several states in r²SCAN, and a calculation can end in one that is up to 0.1 eV per atom above the lowest, with another gap and another ranking of the magnetic orders.", "r²SCAN puts the filled 5f levels of plutonium too high and the empty ones too low, so the real gap may be much wider than r²SCAN's, as it was by 1.5 to 2 eV in our tests of three dioxides.", "r²SCAN can choose the wrong magnetic order, or give one to a crystal that really has none."], "caution": "Some of these results are doubtful; see the notes after them.", "structure": {"cell": {"a": 6.235, "c": 7.662}, "sites": [["Ba", "1a", 0, 0, 0], ["Ba", "2d", "1/3", "2/3", 0.3427], ["Bi", "1b", 0, 0, 0.5], ["Pu", "2d", "1/3", "2/3", 0.8365], ["O", "3e", 0.5, 0, 0], ["O", "6i", 0.1729, 0.8271, 0.6735]], "relaxed_in": "r²SCAN", "starting_structure": "a calculated one from the Alexandria database"}, "values": {"electron_mass_mₑ": 27, "electron_masses_by_direction_mₑ": {"in the ab plane": 18, "along c": "over 50"}, "electron_density_of_states_mass_mₑ": 14, "effective_density_of_conduction_states_at_300_K_per_cm3": 1.3e+21, "conduction_bottom_at": "K", "distance_to_the_next_conduction_band_of_its_spin_eV": 0.63, "distance_to_the_conduction_bottom_of_the_other_spin_eV": 0.79, "hole_mass_mₑ": 11, "hole_masses_by_direction_mₑ": {"in the ab plane": 8.3, "along c": 34}, "hole_density_of_states_mass_mₑ": 7.5, "effective_density_of_valence_states_at_300_K_per_cm3": 5.2e+20, "valence_top_at": "Γ", "distance_to_the_next_valence_band_of_its_spin_eV": 0.1, "distance_to_the_valence_top_of_the_other_spin_eV": 0.47}, "ground_state": {"method": "r²SCAN", "program": "dft", "energy_above_hull_meV_per_atom": 47, "magnetic_order": "ferrimagnetic"}, "notes_on_the_results": {"notes": ["Electrons, whose edge lies at K: 17.9 mₑ in the ab plane and 1300 along c, with a harmonic mean of 26.7. Their density-of-states mass, that of one band with both spins which would hold as many carriers as all their valleys do, is 13.5 mₑ. At the edge's own wavevector, the next band of its spin lies 0.66 eV higher. Among the states within 0.1 eV of the edge, that vertical distance falls to about 0.63 eV. The other spin's edge lies about 0.79 eV higher.", "HSE06 puts the valence top at A, so the holes' masses may differ from these.", "The gap of these bands, 0.39 eV, is well under HSE06's, 2.03, so their edges may be other states than the real ones, or have other shapes.", "The remaining notes are on the crystal's structure and ground state.", "The ground state's moments on plutonium are the spins alone, without the orbital moments that spin–orbit coupling brings. The real moments on plutonium, and their order, may be quite different, or they may vanish.", "In its magnetic order, a distortion shifts atoms by up to 0.06 Å, which is averaged out in the structure that is given."], "on_the_method": {"known_error": "We have no test on magnets or on bands as narrow as its electrons' and holes', whose masses depend strongly on the functional, and whose real carriers often hop as small polarons."}}, "run_times": {"this_property": ["r²SCAN single point with band energies, 4 runs (15 atoms, 144 k-points, spin-polarised): from 52 s (bands at 38 k-points) to 4.1 min (bands at 320 k-points) on 16 vCPUs, summing to 9.0 min.", "BoltzTraP2, band interpolation and Boltzmann transport (15 atoms, 5 bands, 135 irreducible k-points): 4 s on 4 vCPUs (Intel Xeon).", "Together these used 2.4 vCPU-hours."]}}